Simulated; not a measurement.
{"film": "amorphous In–Zn oxide (In:Zn = 1:5)", "defect": "one added H", "series": "Added H atoms in amorphous In–Zn oxide (In:Zn = 1:5), from site to site", "method": "Plane-wave PAW DFT in our DFT code, at the one k-point (¼, ¼, ¼) and at the film's own fixed lattice. r²SCAN found the structures, with the middle of a smooth cutoff at 330 eV in the searches and then at 540 eV. HSE06, DD-PBE0 and HISS are single points at those structures, at 510 eV. DD-PBE0 has 1/ε∞ = 0.253 of exact exchange, by the film's calculated ε∞, and HISS is a double range-separated hybrid. An even number of electrons was relaxed without spin, and then tested for a lower magnetic state in r²SCAN, but in the hybrids only at saddles with a narrow gap. \"HSE06, relaxed\" is no single point, but has each structure converged again in HSE06. At each charge DFT relaxed starting structures about the site, and for a full shell that stayed there a learned potential proposed more. The lowest form at the site was taken, which needn't be the lowest in the cell. Where hops were searched, it then settled, step by step, into any lower minimum that it reaches with its electrons kept, either over less than 0.2 eV or, if that minimum is no hop away, by a way no higher than its lowest hop. Values are for the settled form unless they say otherwise. H was searched throughout one sphere, of radius 3.5 Å about an O, so its forms lie at different places. At +1 it's a hydroxyl. At −1 it was searched as H⁻ on metal, and separately as a hydroxyl beside two electrons that metals trap within 4.2 Å of the H, and a level takes the lower of those in each method unless it says otherwise. That second search mostly began by drawing two metals together as the O between them made way. It had no learned potential, hops or settling, so how fast its form arises is unknown, and charge 0 wasn't started from it. A formation energy has the Fermi level at the conduction edge, counts O from ½O₂ and H from ½H₂ at rest, and has Kumagai and Oba's correction for a charge's images. A level (q/q′) is the Fermi level at which those charges tie. Levels are counted from the same method's conduction edge in the perfect cell, with its atoms at rest, so a negative one is in the gap and a positive one in the band. That edge is at Γ, from a 2×2×2 mesh. Electrons that spread over more than a quarter of the atoms are the band's, and give no value. Atoms' shares and charges, lengths and harmonic wavenumbers are r²SCAN's. A free energy adds the ideal gas and three modes for each atom that comes or goes, and no other change in the film's vibrations or edges. To see whether the glass itself had relaxed, each full shell's form was undone, with any missing O put back in the best of up to 25 holes. A form one hop away wasn't, and may include such a gain. It's the end of one of the lowest few hops, and others may end lower. In, Ga and Zn count as bonded to O within 2.65, 2.35 and 2.5 Å, and to H within 2.45, 2.2 and 2.25. A bond to O is broken or made if it passes that by 0.15 Å on both sides. Coordinates are in Å from the O, the vacant site, the H or the middle of two H.", "film's_making": "The film is modelled by 6 cubic, periodic and stoichiometric cells of 150 atoms, with no surface and no hydrogen of their own. A learned potential cooled each from a melt, at 30 K/ps from 1,900 to 700 K, at no pressure. Most compositions were cooled more slowly, but those like this one then tend to crystallise. 2 more of this film's cells were dropped for beginning to crystallise. r²SCAN relaxed the cells to zero pressure, though a cube keeps a shear stress of about 1 GPa, and aged them: it put a vacancy (neutral, and +2) or a proton at each O, or a hydride beside each metal atom, relaxed, undid that and relaxed again, and kept any form that was over 0.04 eV lower with no O–O or metal–metal bond. A wider search can still find lower ones. A sputtered or ALD film isn't made so, and its structure may differ.", "known_errors": "At 34 sites r²SCAN's search was repeated with twice the effort and another seed. Of their 60 forms, 49 kept their energy within 0.05 eV. Seven came out lower, by up to 0.4 eV (about 30% of r²SCAN's gap), and four higher, by up to 0.75. Forms in five compositions were relaxed again in cells eight times as large, in r²SCAN at the lower cutoff and with no new search. Some bare vacancies then gave their electrons to the band, and fell by 0.4 to 1.5 eV (30% of r²SCAN's gap or more), so the small cell can hold forms that a film wouldn't. They were all three neutral ones whose filled level lay within 0.3 eV of the conduction edge, three of 13 from there to 0.7, and seven of nine at +1 within 0.6, but none of 13 deeper forms. With electrons kept at the defect, 39 levels moved by 0.05 eV (root mean square; 4% of that gap), and 81 formation energies by 0.06, but 20 others, in which more than five atoms move over 0.5 Å, by 0.18 (15%). At the same structures, 16 r²SCAN levels differed in VASP by 0.04 eV, and 40 formation energies by 0.07 (root mean squares; 3 and 5% of the gap). From each method's conduction edge, 29 levels lay on average 0.57 eV higher in r²SCAN than in the RPA with G₀W₀'s edge, and 0.40 higher in HSE06 (19 and 14% of G₀W₀'s gap). DD-PBE0's and HISS's differed from the RPA's by 2 and 5% of it (root mean squares), though their gaps are 17% wider. Those tests were made before the hydroxyl was searched at −1. With about twice the starts its energy stayed within 0.05 eV at 17 of 24 sites, fell at six, by up to 0.3 eV (about 25% of r²SCAN's gap), and rose at one, by 0.4. A site then also starts from the whole cell's other minima, which lowered about one in eight, by a median of 0.3 eV and up to 1.2. Others may be missed by as much. In cells eight times as large, 20 forms with two electrons trapped beside one H were relaxed again too. Five of the nine whose filled level lay over r²SCAN's conduction edge or within 0.3 eV of it gave them to the band, but none of 11 deeper ones. With their electrons kept, their levels moved by 0.05 eV (root mean square; 3% of r²SCAN's gap). With the hydroxyl, 13 r²SCAN levels differed in VASP by 0.02 eV (2% of the gap), and 11 lay on average 0.57 eV over the RPA's, HSE06's 0.36 over, DD-PBE0's 0.04 under and HISS's 0.06 over (19, 12, 1 and 2% of G₀W₀'s gap). The correction for images puts its whole charge at the H, which by a model of two point charges lowers its level by about 0.02 eV.", "lab_check": "We found no measured thermodynamic level or formation energy of this defect in an amorphous film, so those and their trends with composition are unchecked. r²SCAN and HSE06 make H a shallow donor in crystalline ZnO, In₂O₃ and β-Ga₂O₃, as H or muonium is observed to be, while DD-PBE0 and HISS put its (+1/−1) level 0.3 eV under β-Ga₂O₃'s conduction edge. In dense amorphous InGaZnO₄ each method makes the lowest H⁺ stabler than the lowest H⁻ up to the conduction edge, in all eight cells, and in HSE06 no neutral atom was stable at any of 58 sites, as measured carriers and muons imply. A hydroxyl beside two trapped electrons, which was searched after that check, is stabler than the cell's lowest H⁺ at the edge in one of them in DD-PBE0 and HISS, and in none in r²SCAN or HSE06. With no bar set, H⁻'s filled level there (at the 50 or so sites where it stood out from the valence band) was on average 27% shallower in HSE06 than a measured state that grows with H but may be OH's, and 3 to 6% deeper in HISS and DD-PBE0. Five of hydrogen's harmonic wavenumbers in crystalline ZnO and In₂O₃ were 5.3% from measured ones in r²SCAN (root mean square, with the stretches' anharmonicity taken out), which just misses our bar of 5%. HSE06's gap of amorphous InGaZnO₄ is 21% under measured ones, and DD-PBE0's and HISS's are 8 to 9% over.", "cell": {"atoms": "In12 Zn60 O78", "side_Å": 12.31, "film's_density_g/cm³": 5.92}, "site": "cell 1, site 131, an O that was chosen at random, apart from its cell's others", "cell's_gap_eV": {"r²SCAN": 0.92, "HSE06": 2.04, "DD-PBE0": 2.76, "HISS": 2.92, "HSE06, relaxed": 2.07}, "calculated_static_permittivity_in_the_correction": 12.1, "charges": [{"charge": "+1", "starting_structures": "50, of which 11 went to another place or bonding", "hydrogen_is": "a hydroxyl", "hydrogen": [{"nearest_O_Å": 0.965, "next_O_Å": 2.67, "between_those_O_Å": 2.86, "nearest_O's_metals": "Zn at 1.96 Å (4 O), Zn at 2.04 Å (5 O), Zn at 2.16 Å (5 O)", "Bader_charge_e": 0.57}], "from_the_chosen_site_Å": 2.87, "film's_change": {"furthest_move": "O by 1.75 Å", "move_over_0.5_Å": "9 O, 7 Zn and 1 In", "bonds_broken": "1 In–O and 8 Zn–O", "bonds_made": "1 In–O and 7 Zn–O"}, "atoms_within_3.5_Å_xyz": "H 0.00 0.00 0.00; O -0.78 -0.18 -0.54; Zn -0.85 -2.01 -1.25; Zn -0.45 0.76 -2.46; Zn -2.51 0.85 -0.30; O 0.56 2.17 -1.45; O 1.99 -0.53 1.70; Zn 0.08 2.70 0.33; Zn 0.83 -2.07 1.57; O 1.50 -0.18 -2.44; O 0.24 -3.07 -0.06; O 0.25 2.17 2.18; O -1.85 2.51 0.59; Zn 2.35 1.39 -1.64; Zn 1.43 0.86 2.86; Zn 3.44 0.18 0.57", "H's_wavenumbers_cm⁻¹": [3741, 818, 575], "formation_energy_eV": {"r²SCAN": -0.95, "HSE06": -0.83, "DD-PBE0": -0.52, "HISS": -0.65, "HSE06, relaxed": -0.81}, "of_which_the_images'_correction_in_r²SCAN_eV": 0.11}, {"charge": "0", "searched_without": "any start from the hydroxyl beside trapped electrons, which with one electron may be a form too, and the lowest", "starting_structures": "2, of which 1 gave electrons to the conduction band", "hydrogen_is": "H on metal", "hydrogen": [{"nearest_O_Å": 2.445, "its_metals": "Zn at 1.73 Å (4 O), Zn at 1.76 Å (4 O)", "Bader_charge_e": -0.26}], "from_the_chosen_site_Å": 2.41, "film's_change": {"furthest_move": "O by 0.68 Å", "move_over_0.5_Å": "1 O", "bonds_broken": "1 Zn–O", "bonds_made": "1 In–O"}, "formation_energy_eV": {"r²SCAN": 1.75, "HSE06": 2.25, "DD-PBE0": 2.27, "HISS": 2.44, "HSE06, relaxed": 2.21}}, {"charge": "−1", "searched_as": "H⁻ on metal", "starting_structures": "45, of which 1 gave electrons to the conduction band and 3 went to another place or bonding", "hydrogen_is": "H on metal", "hydrogen": [{"nearest_O_Å": 2.477, "its_metals": "Zn at 1.72 Å (3 O), Zn at 1.91 Å (4 O)", "Bader_charge_e": -0.46}], "from_the_chosen_site_Å": 2.1, "film's_change": {"furthest_move": "Zn by 1.04 Å", "move_over_0.5_Å": "1 Zn and 2 O", "bonds_broken": "2 Zn–O", "bonds_made": "1 In–O"}, "atoms_within_3.5_Å_xyz": "H 0.00 0.00 0.00; Zn 0.88 1.06 -1.03; Zn 0.00 -1.55 1.12; Zn -0.89 -1.21 -1.71; O 0.85 -0.20 2.32; O 0.87 -0.28 -2.42; Zn 1.99 1.00 1.37; O -0.55 -2.69 -0.44; O -2.34 0.16 -1.68; O -0.34 2.45 -1.66; Zn -0.61 0.84 2.96; O 2.25 2.18 -0.10; O -0.65 2.47 1.91; Zn -0.90 3.06 0.08; O -1.85 -2.06 2.04; Zn -3.27 1.14 -0.32", "H's_wavenumbers_cm⁻¹": [1317, 704, 606], "highest_filled_Kohn–Sham_level_with_over_8%_on_H,_where_near_or_over_the_valence_edge_eV": {"HSE06": -1.75, "DD-PBE0": -2.46, "HISS": -2.54, "HSE06, relaxed": -1.76}, "formation_energy_eV": {"r²SCAN": 1.17, "HSE06": 1.04, "DD-PBE0": 0.72, "HISS": 0.68, "HSE06, relaxed": 1.02}, "of_which_the_images'_correction_in_r²SCAN_eV": 0.09, "a_lower_form_one_hop_away": {"hop": "from H on metal to a hydroxyl", "barrier_in_r²SCAN_eV": 1.39, "formation_energy_eV": {"r²SCAN": 0.41, "HSE06": 0.22, "DD-PBE0": -0.09, "HISS": -0.04, "HSE06, relaxed": 0.2}}, "to_add_for_a_free_energy_eV": {"for its H, against 0.05 bar of H₂": {"100 °C": 0.28}}}, {"charge": "−1", "searched_as": "a hydroxyl beside two trapped electrons", "starting_structures": "91, of which 36 gave electrons to the conduction band, 8 trapped their charge elsewhere in the film and 3 went to another place or bonding", "hydrogen_is": "a hydroxyl", "hydrogen": [{"nearest_O_Å": 0.967, "next_O_Å": 2.44, "between_those_O_Å": 3.19, "nearest_O's_metals": "Zn at 1.96 Å (4 O), Zn at 1.97 Å (4 O)", "Bader_charge_e": 0.55}], "trapped_electrons": {"of_the_highest_filled_level": "In with 3 O has 20% (and gains 0.78 e), Zn with 3 O has 11% (and gains 0.29 e)", "closest_of_those_metals": "In–Zn at 2.80 Å, against 3.91 in the perfect film"}, "from_the_chosen_site_Å": 2.88, "film's_change": {"furthest_move": "O by 2.08 Å", "move_over_0.5_Å": "1 O, 2 In and 1 Zn", "bonds_broken": "3 In–O and 2 Zn–O", "bonds_made": "2 In–O and 1 Zn–O"}, "atoms_within_3.5_Å_xyz": "H 0.00 0.00 0.00; O 0.70 0.53 -0.40; Zn 0.50 0.21 -2.34; Zn 2.36 0.15 0.56; O -0.20 -1.25 2.08; Zn -1.89 -0.26 1.73; O -2.36 -1.06 -0.01; Zn -1.22 -2.35 -0.97; O -1.13 1.45 -2.17; O -1.01 1.33 2.34; Zn 0.31 2.46 1.53; O -0.20 -1.58 -2.50; Zn -2.66 0.34 -1.37; O 1.88 1.30 2.03; Zn 1.06 -2.59 1.33; Zn -0.13 2.93 -1.34; O 2.67 -1.82 0.67; In 0.75 0.11 3.30", "H's_wavenumbers_cm⁻¹": [3704, 818, 619], "trapped_electrons'_Kohn–Sham_level_eV": {"r²SCAN": -0.03, "HSE06": -0.65, "DD-PBE0": -1.32, "HISS": -1.12, "HSE06, relaxed": -0.75}, "formation_energy_eV": {"r²SCAN": 1.05, "HSE06": 0.86, "DD-PBE0": 0.55, "HISS": 0.73, "HSE06, relaxed": 0.82}, "of_which_the_images'_correction_in_r²SCAN_eV": 0.08, "relaxed_at_+1,_in_r²SCAN_at_the_lower_cutoff": {"over_the_form_given_at_+1_eV": 0.82, "film's_furthest_atom_from_its_first_place_Å": 2.2}}], "level_(+1/−1)_from_the_conduction_edge_eV": {"r²SCAN": 1.0, "HSE06": 0.84, "DD-PBE0": 0.54, "HISS": 0.66, "HSE06, relaxed": 0.82}, "that_level_with_each_form_at_−1_eV": {"searched as H⁻ on metal": {"r²SCAN": 1.06, "HSE06": 0.93, "DD-PBE0": 0.62, "HISS": 0.66, "HSE06, relaxed": 0.92}, "searched as a hydroxyl beside two trapped electrons": {"r²SCAN": 1.0, "HSE06": 0.84, "DD-PBE0": 0.54, "HISS": 0.69, "HSE06, relaxed": 0.82}}, "that_level_with_the_lower_forms_one_hop_away_eV": {"r²SCAN": 0.68, "HSE06": 0.52, "DD-PBE0": 0.21, "HISS": 0.3, "HSE06, relaxed": 0.5}, "stable_charge_at_the_conduction_edge,_before_any_hop": {"r²SCAN": "+1", "HSE06": "+1", "DD-PBE0": "+1", "HISS": "+1", "HSE06, relaxed": "+1"}, "those_methods_agree_on_it": true, "notes": ["At charge +1, the film doesn't go back once the defect is undone, but in r²SCAN stays 0.07 eV over where it began.", "In the second form at −1, in r²SCAN, the highest filled level lies over the conduction edge or within 0.3 eV of it, so in a larger cell the band may take its electrons.", "In the second form at −1, the film doesn't go back once the defect is undone, but in r²SCAN stays 0.82 eV over where it began."], "note_on_the_runs": "A run of rough relaxations has up to four, with the time of all and the steps of the longest.", "run_times": ["rough r²SCAN relaxations of a search, in our DFT code, 56 runs (150 to 151 atoms): 42 to 1,610 s each on 4 vCPUs (AMD EPYC, Intel Xeon).", "relaxations with a learned potential, and not DFT, 2 runs (151 atoms): 5 to 6 s each on one shared H100.", "r²SCAN relaxation and single point, in our DFT code, 7 runs (150 to 151 atoms): 119 to 728 s each on 8 vCPUs (AMD EPYC, Intel Xeon).", "single points in HSE06, DD-PBE0, HISS, with the search for lower states, in our DFT code, 3 runs (151 atoms): 37 to 94 s each on one H100.", "HSE06 relaxation and single point, in our DFT code, 3 runs (151 atoms): 22 to 51 s each on one H100.", "r²SCAN force constants by finite differences, in our DFT code, 3 runs (151 atoms): 103 to 295 s each on 8 vCPUs (AMD EPYC).", "the molecule H₂ in each method, in our DFT code (2 atoms): 64 s on one H200.", "single points in HSE06, DD-PBE0, HISS, with the search for lower states, in our DFT code (151 atoms): 1,259 s on 16 vCPUs (Intel Xeon).", "HSE06 relaxation and single point, in our DFT code (151 atoms): 674 s on 16 vCPUs (Intel Xeon).", "rough r²SCAN relaxations of a search, in our DFT code (150 atoms): 7 s on one H200.", "r²SCAN relaxation and single point, in our DFT code (150 atoms): 10 s on one H200.", "single points in HSE06, DD-PBE0, HISS, with the search for lower states, in our DFT code (150 atoms): 33 s on one H200.", "HSE06 relaxation and single point, in our DFT code (150 atoms): 16 s on one H200.", "single points in r²SCAN, HSE06, DD-PBE0, HISS, with the search for lower states, in our DFT code (150 atoms): 91 s on one H200.", "single points in HSE06, with the search for lower states, in our DFT code (150 atoms): 30 s on one H200."]}